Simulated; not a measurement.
{"formula": "Y2Zn16Si", "space_group": "R3m", "property": "orbital make-up of the electronic states", "method": {"name": "r²SCAN, with Löwdin's projections of the states", "program": "our DFT code", "known_error": "In our tests on 61 crystals, our DFT code and VASP agreed within 0.05 eV on a centre and 1 point on a share nine times in ten, but another choice of orbitals often changes a share by 10 to 60% of itself, and typically moves a centre by 0.1 eV, or by 0.3 for an early metal's d and 0.7 for a metal's p."}, "notes": ["Our DFT code projects the states on free atoms' orbitals, made orthogonal by Löwdin's method, and our own script averages over energy, so counts and shares are approximate.", "A shell's centre is the mean energy of the middle 80% of its filled states, over all its element's atoms, and its marks are the means around their 10% and 90% points. Its count includes its share of the bonds, so a formally empty shell has one too.", "In our tests against measurement (in arXiv:1505.05245 and arXiv:2007.11150), r²SCAN put the d states of Zn and Cd 1.6 to 3.2 eV too high.", "Energies are from the Fermi level, and states are counted down to −17 eV. A shell may have gaps between its marks, so its centre is a mean and needn't be a level. Weight in a distant band can pull a mark far out, and the centre too.", "Densities of states are of both spins, and are converged to about 5%, except beside narrow peaks and in dips. Those at the Fermi level are averaged over about 0.1 eV, so beside a steep edge they take in its tail.", "The d shell of Y is wide enough to take in part of the neighbours' states, so its weight in the filled states and at the Fermi level can be too high."], "caution": "Some of these results are doubtful; see the notes after them.", "values": {"filled_shells": {"Y 4d": {"electrons_per_atom": 3.0, "centre_eV": -2.47, "lower_mark_eV": -7.1, "upper_mark_eV": -0.6}, "Zn 3d": {"electrons_per_atom": 10.0, "centre_eV": -8.04, "lower_mark_eV": -8.8, "upper_mark_eV": -7.4}, "Si 3p": {"electrons_per_atom": 3.9, "centre_eV": -3.88, "lower_mark_eV": -8.5, "upper_mark_eV": -1.3}}, "states_at_the_fermi_level_per_eV_per_atom": 0.22, "mean_states_per_eV_per_atom_in_ranges_from_the_fermi_level": {"−1.5 to 0 eV": 0.26, "−0.3 to 0 eV": 0.2, "0 to 0.3 eV": 0.22, "0 to 1.5 eV": 0.27}, "shares_at_the_fermi_level_percent": {"Y 4d": 27, "Si 3p": 4, "Zn 3d": 2, "the rest": 67}, "states_at_the_fermi_level_per_eV_per_atom_of_its_element": {"Y 4d": 0.57, "Zn 3d": 0.006, "Si 3p": 0.16}}, "structure": {"cell": {"a": 8.922, "c": 12.81}, "sites": [["Y", "3a", 0, 0, 0], ["Y", "3a", 0, 0, 0.3337], ["Zn", "3a", 0, 0, 0.5753], ["Zn", "9b", 0.1626, 0.8374, 0.1568], ["Zn", "9b", 0.1633, 0.8367, 0.5007], ["Zn", "9b", 0.172, 0.828, 0.845], ["Zn", "18c", 0.0293, 0.3623, 0.334], ["Si", "3a", 0, 0, 0.7695]], "relaxed_in": "r²SCAN", "starting_structure": "a calculated one from the Alexandria database"}, "ground_state": {"method": "r²SCAN", "program": "our DFT code", "energy_above_hull_meV_per_atom": 33, "magnetic_order": "none"}, "notes_on_the_results": {"notes": ["Within 1.5 eV of the Fermi level the density of states, per eV and atom and averaged over about 0.1 eV, is highest (0.42) at the upper end of that range. Within 1.5 eV of the Fermi level it is lowest (0.16) at −0.35 eV.", "The rest of the states lies in shells that aren't named, such as most elements' outer s, or in no orbital, as between the atoms. At the Fermi level it is so large that the named shells are a poor description. Most metals' empty p shells aren't projected on, so their neighbours' counts and shares take in part of that weight."]}, "run_times": {"this_property": ["Our DFT code, r²SCAN single point with density of states (19 atoms, 6×6×6 k-mesh, 10×10×10 k-mesh for the density of states): 72 s on 16 vCPUs (AMD EPYC)."]}}